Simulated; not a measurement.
{"formula": "Mn2TaTe3", "space_group": "P2_1/m", "property": "electric field gradients and quadrupole couplings", "method": {"name": "r²SCAN+rVV10", "program": "dft", "known_error": "In our tests on 74 crystals, none a known magnet or with a U, 83 quadrupole couplings lay typically 10% from the measured ones, but small ones can be far off, and in four salts with nearly degenerate d orbitals Fe's Mössbauer splittings were mostly 1.6 to 3 times too large."}, "notes": ["The gradients are for atoms at rest. Vzz is the tensor's principal value of largest size. A coupling is the size of eQVzz/h, for the isotope's tabulated quadrupole moment Q (Stone, IAEA, INDC(NDS)-0833, 2021). A site's number counts its element's sites in the structure's order.", "Spin–orbit coupling is left out, which can move the gradients at and beside Ta and Te. In our tests it moved some heavy elements' by next to nothing, and Bi's in Bi₂Se₃ by over half.", "The gradients are those of the magnetic state, whose order, uneven filling of the orbitals or slight distortion can give a site a gradient or an asymmetry that the structure's symmetry forbids. Where it makes a site's atoms differ, the largest is given. An NQR line leaves out the hyperfine field of that order, which would split it.", "The remaining notes are on the crystal's structure and ground state.", "The magnetic orders were compared without spin–orbit coupling, which is strong on Ta, and can change which is lowest.", "r²SCAN+rVV10 can give a metal moments that are too large, or that the real one lacks, and can choose the wrong order.", "r²SCAN's large moments on Mn made several metals' volumes over 5% too large in our tests."], "caution": "Some of these results are doubtful; see the notes after them.", "structure": {"cell": {"a": 7.779, "b": 3.832, "c": 10.537, "beta": 103.51}, "sites": [["Mn", "2e", 0.0536, 0.25, 0.4243], ["Mn", "2e", 0.6149, 0.25, 0.0873], ["Ta", "2e", 0.2021, 0.25, 0.702], ["Te", "2e", 0.5664, 0.25, 0.8251], ["Te", "2e", 0.7059, 0.25, 0.4772], ["Te", "2e", 0.9639, 0.25, 0.166]], "relaxed_in": "r²SCAN+rVV10", "starting_structure": "a calculated one from the Alexandria database"}, "values": {"sites": {"Mn1": {"Vzz_1e21_V_per_m2": 4.61, "asymmetry": 0.45, "Vzz_axis": "at 68° to its shortest bond (to Te)", "isotope": "55Mn", "quadrupole_coupling_size_MHz": 36.8, "highest_NQR_line_MHz": 10.6}, "Mn2": {"Vzz_1e21_V_per_m2": 1.71, "asymmetry": 0.52, "Vzz_axis": "at 63° to its shortest bond (to Te)", "isotope": "55Mn", "quadrupole_coupling_size_MHz": 13.7, "highest_NQR_line_MHz": 3.91}, "Ta": {"Vzz_1e21_V_per_m2": -14.9, "asymmetry": 0.02, "isotope": "181Ta", "quadrupole_coupling_size_MHz": 1140, "highest_NQR_line_MHz": 244}, "Te1": {"Vzz_1e21_V_per_m2": 5.96, "asymmetry": 0.84}, "Te2": {"Vzz_1e21_V_per_m2": -12.9, "asymmetry": 0.92}, "Te3": {"Vzz_1e21_V_per_m2": -4.65, "asymmetry": 0.62}}}, "ground_state": {"method": "r²SCAN+rVV10", "program": "dft", "energy_above_hull_meV_per_atom": 137, "magnetic_order": "antiferromagnetic"}, "notes_on_the_results": {"notes": ["By Löwdin's projections, Mn1's d orbitals hold 5.69 electrons, and dxy + dx²−y² − (dxz + dyz)/2 − dz² is +0.08, with z along the axis of Vzz; Mn2's d orbitals hold 5.60 electrons, and dxy + dx²−y² − (dxz + dyz)/2 − dz² is +0.08, with z along the axis of Vzz. These counts move charge from anions to cations, so they compare only between sites with like neighbours, and to about 0.03 electron. A positive imbalance makes Vzz more positive, but uneven p orbitals, which aren't counted, often outweigh it.", "At Ta, Te1, Te2 and Te3, a coarser mesh of k-points may change the gradient by up to a quarter, or by 0.04 × 10²¹ V/m² where it is small.", "Where the asymmetry is near 1, Vzz's sign and axis say little."]}, "run_times": {"this_property": ["r²SCAN+rVV10 single point with electric field gradients, 2 runs (24 atoms, spin-polarised): 2.0 min (160 k-points) and 4.7 min (330 k-points) on 16 vCPUs (Intel Xeon).", "r²SCAN+rVV10 single point (24 atoms, 168 k-points, spin-polarised): 2.8 min on 16 vCPUs (Intel Xeon).", "Together these used 2.5 vCPU-hours."]}}